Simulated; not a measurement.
{"formula": "Rb3AuSe2", "space_group": "R-3c", "property": "band gap", "method": {"name": "HSE06, without phonons or spin–orbit coupling, but for the values that name the coupling", "program": "dft", "known_error": "In our tests on 150 semiconductors to which it gave 1 to 4 eV, HSE06 missed the measured gap by 0.3 eV on average, and was up to about 1 eV too narrow in ionic ones."}, "notes": ["The change that spin–orbit coupling makes to the gap is from HSE06 made self-consistent with it.", "In our tests on 16 gaps under 4 eV, HSE06 with the coupling was 0.2 eV narrower than measured on average, and it can be 1 eV narrower in an ionic crystal."], "structure": {"cell": {"a": 9.268, "c": 18.462}, "sites": [["Rb", "18e", 0.2901, 0, 0.25], ["Au", "6b", 0, 0, 0], ["Se", "12c", 0, 0, 0.1317]], "relaxed_in": "r²SCAN+rVV10", "starting_structure": "a calculated one, made by putting other elements into a structure from the Materials Project or the Crystallography Open Database and relaxing it with the learned potential PET-OMat"}, "values": {"band_gap_eV": 2.98, "gap_type": "direct", "valence_top_at": "Γ", "conduction_bottom_at": "Γ", "least_direct_gap_eV": 2.98, "band_gap_with_spin_orbit_eV": 2.84, "least_direct_gap_with_spin_orbit_eV": 2.84}, "ground_state": {"method": "r²SCAN+rVV10", "program": "dft", "energy_above_hull_meV_per_atom": 0, "band_gap_eV": 2.36, "band_gap_with_spin_orbit_eV": 2.22, "magnetic_order": "none"}, "run_times": {"this_property": ["HSE06 single point with band energies (12 atoms, 3×3×3 k-mesh, bands at 3 k-points): 25 s on 16 vCPUs (Intel Xeon).", "HSE06 single point (12 atoms, 9 k-points): 10 s on 16 vCPUs (Intel Xeon).", "HSE06+SOC single point (12 atoms, 9 k-points): 71 s on 16 vCPUs (Intel Xeon).", "Together these used 28 vCPU-minutes."]}}